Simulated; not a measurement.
{"title": "Selective deposition: a molecule's loss from a full layer of NMe₃ [trimethylamine] on bare Ru(0001), by H₂O [water]", "notation": "A star marks what is bound to the surface. Where an atom or a bond is called the face's, it may be the layer's.", "scope": "Only a few sorts of loss were searched, and “the by-product” is whatever leaves the layer. The co-reactant has to react within the layer. Any that splits elsewhere on the metal and diffuses in is left out. No other isomer of what leaves was searched.", "series": [{"series": "Selective deposition: a molecule's loss from a layer of NMe₃ [trimethylamine] on each surface, by H₂O [water]", "what_changes": "the surface"}, {"series": "Selective deposition: a molecule's loss from a layer of each inhibitor on bare Ru(0001), by H₂O [water]", "what_changes": "the inhibitor"}, {"series": "Selective deposition: a molecule's loss from a layer of NMe₃ [trimethylamine] on bare Ru(0001), by each co-reactant", "what_changes": "the co-reactant"}], "method": {"slab": "The slab was cut from the bulk crystal, with 4 atomic layers. The lowest 2 are held at the bulk's places. Its pattern was then repeated in a wider cell. It carries a layer of C₃H₈N from NMe₃, held by C–Ru and N–Ru bonds (NMe₃ → C₃H₈N* + ½ H₂), with 5 in the cell, or 3.2 per nm². Learned potentials proposed that packing, and it's full by our own criterion. For each sort of loss up to three molecules were tried, from the half that the potential finds better held (or the nearest pairs, for a disulfide), and the easiest is given. A weaker one may go sooner, and the last ones later. For this record DFT relaxed all but the 50 held atoms of the slab's 160 (Ru₁₀₀C₁₅H₄₀N₅), in a periodic cell of 13.49 by 13.49 Å at 120° (1.57 nm²) that is 25 Å high.", "dft": "Plane-wave PAW DFT, with a cutoff of 540 eV (around which the plane waves fade out), a 2×2 mesh of k-points shifted from Γ by 0.5 and 0.5 of a step, Gaussian smearing of 0.2 eV and a dipole correction. Each gas is one molecule in a box, at the same cutoff. Structures were converged on r²SCAN+rVV10's own forces, to 0.03 eV/Å unless a doubt says otherwise, by our optimiser, in which a learned potential only chooses the next point. Each energy is then a single point with a search for lower electronic states, magnetic ones included. The values in optB88-vdW, rev-vdW-DF2 and RPBE are such single points on r²SCAN+rVV10's structures, and not those methods' own minima or saddles. RPBE has no dispersion term, so can put a state that dispersion binds, as it does a large adsorbed molecule, far too high.", "search_for_poses": "The bound state is the lowest unreacted one that the searches for reactions met, so only places near the reacting sites were tried.", "search_for_reactions": "The sorts of reaction were chosen by rule, from the molecule's groups and the face's sites. Each was searched with the potential PET-MAD (PET-MAD-S 1.6, learned from r²SCAN without spin), with D3(BJ) added, from many docked starts at a few sites of each kind, by climbing from half-made bonds and by driving them. DFT followed the likeliest paths of the likeliest sorts, going by their tops and by how firmly their products are held. A product is its own path's, and a lower one may lie at another site. A saddle has a negative curvature in DFT, and was followed down on both sides. No barrier was searched for between the gas, the bound state and a path's own start. A lower path, or another reaction altogether, may exist.", "warnings": "The optimiser's points go through the program's interface for dynamics, which can warn of a trajectory's energy whenever the search jumps to an unrelated structure. A real change of electronic state at a given structure shows against its single point, and is then listed as a doubt.", "states": "All of these are r²SCAN+rVV10's, unless a key names another method. An atom's number is its place in the cell, and a bonded neighbour is any atom within about 1.3 times the sum of the covalent radii, which at a saddle can be a mere contact. Energies count from the surface before the step, with any arriving gas far away. An imaginary wavenumber is from DFT's curvature along a direction that the optimiser's model gave, so its size is a lower limit. Where a molecule has no bound empty level, its LUMO is a state of its box. A d band's centre is taken from 10 eV below the Fermi level to 5 eV above. The dipole is the whole cell's, and is positive where its positive end is on top. Lists of vibrations hold the other atoms still, and so can give a smaller imaginary one. Positions are those of the molecule and the atoms that hold it, with the vacuum along +z."}, "known_errors": ["This method's transition states missed our check against measurements: r²SCAN+rVV10 put 18 of 19, mostly of small molecules on silicon and metals, lower against the gas than experiments do, and was off by 0.38 eV on average (76% of their mean size, or 3.7 decades in a rate at 250 °C), and rev-vdW-DF2 by 0.30 eV (59%). A second check judged r²SCAN+rVV10's mean errors by pass marks that we fixed beforehand. Its measurements are mostly of small molecules, and its desorptions mostly of weakly bound ones, near 200 K. The 55 free-energy barriers to desorption from metals were 22% off, mostly too high, which passes, but is no better than guessing one value for all (rev-vdW-DF2 was 30% off, mostly too low, and misses). Without Au and Ag r²SCAN+rVV10's error is 32%, which would miss. The 31 on bare oxides and graphite were 18% off, which passes (rev-vdW-DF2 was 29% off, and misses). The 20 prefactors of desorption were 1.5 decades off, mostly too high, which only just passes, but is no better than guessing one value for all. The 16 free-energy barriers to a first reaction on metals were 26% off, mostly too low, which misses (rev-vdW-DF2 was 26% off, mostly too low, and misses). The 14 free-energy barriers to a layer's decomposition on metals were 51% off, mostly too high, which misses, and is no better than guessing one value for all (rev-vdW-DF2 was 50% off, and misses). The worst was four times too high, in a perfect layer that left its fragments no free site, and 3 more layers gave no value. The 10 chances that a precursor reacts at a collision were 4.2 decades off, too high in 8, which misses, and is no better than guessing one value for all (rev-vdW-DF2 was 4.0 decades off, too high in 8, and misses). About half of those references are our estimates from the dose that saturates a face, whereas the calculation is for its best site. The 12 chances that H₂ or CH₄ reacts at a collision with a metal were 1.6 decades off, too high in 12, which passes (rev-vdW-DF2 was 1.0 decades off, too high in 10, and passes). The 43 full layers' densities were 27% off, which misses. On metals the outcome was right for 42 of 43 molecules that react on heating, and 18 of 27 that leave whole, which misses. Another 5 of its slowest cases hadn't ended. No rate was checked for a precursor of Mo, Ru or Hf, on a native oxide, or for any precursor on a layer.", "Outside the rates, energies are electronic ones, extrapolated to no smearing, with no zero-point, thermal or entropy terms and no spin–orbit coupling. They hold for this slab and coverage, and the slab's size wasn't varied for this case.", "The layer is one small, perfect patch, and its neighbours' rearranging adds noise to every energy. A molecule beside a gap, a step or an earlier loss may go much sooner. One that has made further bonds to the face or to its neighbours, which this layer leaves out, may go much later.", "These are calculated steps on ideal slabs, and no forecast of whether or where a film grows, even where the methods agree. A rule that we built on such steps called 22 of 50 published cases of selective deposition rightly (44%), where always saying “no selectivity” gets 25."], "doubts": ["Some of these results are doubtful; see the notes after them."], "binding": {"value": {"quantity": "adsorption energy, which is negative where it binds. With its sign turned it's the barrier to desorption, if none lies in the way of adsorption", "eV": {"r²SCAN+rVV10": -0.6, "optB88-vdW": -0.54, "rev-vdW-DF2": -0.5, "RPBE": -0.04}, "agreement": "The slab's 3 methods with dispersion agree on the sign, and span 0.10 eV, or 17% of r²SCAN+rVV10's value. RPBE, without dispersion, has the same sign as r²SCAN+rVV10."}, "held_by": "no bond or hydrogen bond, going by distances", "shortest_distances_Å": {"its H to the face's Ru": 2.63}, "states": {"the surface alone": {"bonded_neighbours_Å": {"Ru85": "9 Ru at 2.54 to 2.73"}, "bader_charges_e": {"Ru85": -0.07}, "work_function_eV": 2.68, "d_band_centres_from_the_fermi_level_eV": {"Ru85": -1.7}, "dipole_e_Å": 2.15}, "the free molecule": {"bonded_neighbours_Å": {"O161": "H162 0.96, H163 0.96", "H162": "O161 0.96", "H163": "O161 0.96"}, "bader_charges_e": {"O161": -1.13, "H162": 0.57, "H163": 0.57}, "homo_lumo_gap_eV": {"r²SCAN+rVV10": 7.22}}, "the bound molecule": {"bonded_neighbours_Å": {"Ru85": "9 Ru at 2.56 to 2.71", "O161": "H163 0.97, H162 0.98", "H162": "O161 0.98", "H163": "O161 0.97"}, "bader_charges_e": {"Ru85": -0.1, "O161": -1.18, "H162": 0.55, "H163": 0.55, "sum over the atoms from the gas": -0.09}, "work_function_eV": 2.95, "dipole_e_Å": 1.92}}, "vibrations": {"method": "r²SCAN+rVV10, harmonic, with imaginary wavenumbers written as negative", "moving_atoms": "H4O", "zero_point_energy_less_the_reactants_eV": 0.05, "wavenumbers_per_cm": [3634, 3495, 2848, 2341, 1626, 1443, 1132, 1042, 587, 482, 331, 246, 152, 110, 48]}, "positions_Å": "Ru85 13.47 3.11 12.30; O161 12.91 2.91 15.46; H162 12.88 2.27 14.72; H163 12.84 3.74 14.96"}, "reactions": [{"sort": "the group's replacement by the co-reactant", "equation": "C₃H₈N* + H₂O → NMe₃ + OH*", "reacting_bonds": {"where_the_path's_search_began": "at a Ru atom bonded to one C and nine Ru, for the second molecule that was tried", "bonds_to_form": ["H162–C113"], "bonds_to_break": ["O161–H162"], "pairs_that_the_search_drew_together": ["O161–Ru80"], "bonds_free_to_break_or_stay": ["C113–Ru76", "C113–Ru80", "N114–Ru96"]}, "outcome": "One saddle was found on the path. The product has a lower form, which a learned potential found and DFT relaxed, and the way to it wasn't calculated.", "values": [{"quantity": "barrier, from the bound molecule to the highest saddle", "eV": {"r²SCAN+rVV10": 1.01, "optB88-vdW": 0.95, "rev-vdW-DF2": 0.98, "RPBE": 1.12}, "agreement": "The slab's 3 methods with dispersion span 0.06 eV, or 6% of r²SCAN+rVV10's value."}, {"quantity": "energy of the highest saddle, from the reactants apart", "eV": {"r²SCAN+rVV10": 0.41, "optB88-vdW": 0.41, "rev-vdW-DF2": 0.49, "RPBE": 1.08}, "agreement": "The slab's 3 methods with dispersion agree on the sign, and span 0.08 eV, or 20% of r²SCAN+rVV10's value. RPBE, without dispersion, has the same sign as r²SCAN+rVV10."}, {"quantity": "reaction energy with all the products on the surface, from the reactants apart", "eV": {"r²SCAN+rVV10": -0.4, "optB88-vdW": -0.49, "rev-vdW-DF2": -0.3, "RPBE": 0.13}, "agreement": "The slab's 3 methods with dispersion agree on the sign, and span 0.19 eV, or 48% of r²SCAN+rVV10's value. RPBE, without dispersion, has the opposite sign to r²SCAN+rVV10."}, {"quantity": "reaction energy with the by-product in the gas, from the reactants apart", "eV": {"r²SCAN+rVV10": 0.58, "optB88-vdW": 0.36, "rev-vdW-DF2": 0.45, "RPBE": -0.62}, "agreement": "The slab's 3 methods with dispersion agree on the sign, and span 0.22 eV, or 38% of r²SCAN+rVV10's value. RPBE, without dispersion, has the opposite sign to r²SCAN+rVV10."}, {"quantity": "the same, with the product in its settled form", "eV": {"r²SCAN+rVV10": 0.26, "optB88-vdW": 0.1, "rev-vdW-DF2": 0.16, "RPBE": -0.89}, "agreement": "The slab's 3 methods with dispersion agree on the sign, and span 0.16 eV, or 62% of r²SCAN+rVV10's value. RPBE, without dispersion, has the opposite sign to r²SCAN+rVV10."}, {"quantity": "desorption energy of the by-product, which includes the surface's relaxation afterwards, with no barrier searched for", "eV": {"r²SCAN+rVV10": 0.98, "optB88-vdW": 0.86, "rev-vdW-DF2": 0.75, "RPBE": -0.75}, "agreement": "The slab's 3 methods with dispersion agree on the sign, and span 0.23 eV, or 23% of r²SCAN+rVV10's value. RPBE, without dispersion, has the opposite sign to r²SCAN+rVV10."}], "states": [{"state": "the path's start", "is": "a minimum", "energy_eV": -0.6, "lengths_Å": {"H162–C113": 2.95, "O161–H162": 0.98, "O161–Ru80": 4.29, "C113–Ru76": 2.15, "C113–Ru80": 3.73, "N114–Ru96": 2.21}, "bonded_neighbours_Å": {"Ru76": "C113 2.15, 9 Ru at 2.62 to 2.73", "Ru80": "9 Ru at 2.54 to 2.71", "Ru96": "N114 2.21, 9 Ru at 2.60 to 2.72", "C113": "H117 1.10, H118 1.15, N114 1.49, Ru76 2.15, Ru97 2.40", "N114": "C115 1.47, C116 1.47, C113 1.49, Ru96 2.21", "O161": "H163 0.97, H162 0.98", "H162": "O161 0.98"}, "bader_charges_e": {"Ru76": 0.06, "Ru80": -0.05, "Ru96": 0.14, "C113": 0.05, "N114": -1.02, "O161": -1.18, "H162": 0.55, "sum over the atoms from the gas": -0.09}, "work_function_eV": 2.95, "dipole_e_Å": 1.92, "other_bonds_since_the_reactants": "Ru97–C113 and Ru97–H118 formed, and Ru80–H117 parted"}, {"state": "the saddle", "is": "a saddle", "energy_eV": 0.41, "lengths_Å": {"H162–C113": 1.42, "O161–H162": 1.29, "O161–Ru80": 3.23, "C113–Ru76": 2.39, "C113–Ru80": 3.53, "N114–Ru96": 2.26}, "angles_deg": {"O161–H162–C113": 163, "Ru76–C113–H162": 65, "Ru80–C113–H162": 56}, "imaginary_wavenumber_per_cm": 1410, "bonded_neighbours_Å": {"Ru76": "C113 2.39, 9 Ru at 2.58 to 2.75", "Ru80": "9 Ru at 2.52 to 2.72", "Ru96": "N114 2.26, 9 Ru at 2.62 to 2.74", "C113": "H118 1.10, H117 1.11, N114 1.48, Ru76 2.39", "N114": "C115 1.47, C116 1.47, C113 1.48, Ru96 2.26", "O161": "H163 0.97, Ru85 2.17", "H162": "none"}, "bader_charges_e": {"Ru76": 0.08, "Ru80": -0.02, "Ru96": 0.11, "C113": -0.02, "N114": -1.01, "O161": -1.15, "H162": 0.43}, "work_function_eV": 2.72, "dipole_e_Å": 2.11, "other_bonds_since_the_reactants": "Ru85–O161 formed, and Ru80–H117 parted"}, {"state": "the path's end", "is": "a minimum", "energy_eV": -0.4, "lengths_Å": {"H162–C113": 1.1, "O161–H162": 2.34, "O161–Ru80": 3.46, "C113–Ru76": 3.1, "C113–Ru80": 3.93, "N114–Ru96": 2.35}, "bonded_neighbours_Å": {"Ru76": "9 Ru at 2.53 to 2.72", "Ru80": "9 Ru at 2.54 to 2.72", "Ru96": "N114 2.35, 9 Ru at 2.63 to 2.75", "C113": "H118 1.09, H162 1.10, H117 1.10, N114 1.47", "N114": "C115 1.47, C113 1.47, C116 1.47, Ru96 2.35", "O161": "H163 0.97, Ru85 2.03", "H162": "C113 1.10"}, "bader_charges_e": {"Ru76": 0.01, "Ru80": -0.05, "Ru96": 0.09, "C113": 0.3, "N114": -1.02, "O161": -1.11, "H162": 0.06}, "work_function_eV": 2.73, "dipole_e_Å": 2.1, "other_bonds_since_the_reactants": "Ru85–O161 formed, and Ru80–H117 parted"}, {"state": "the surface after the step", "is": "a minimum", "lengths_Å": {"O161–Ru80": 3.47}, "bonded_neighbours_Å": {"Ru76": "9 Ru at 2.53 to 2.76", "Ru80": "9 Ru at 2.54 to 2.74", "Ru96": "9 Ru at 2.57 to 2.70", "O161": "H163 0.97, Ru85 2.01"}, "bader_charges_e": {"Ru76": -0.02, "Ru80": -0.04, "Ru96": -0.09, "O161": -1.09}, "work_function_eV": 3.06, "dipole_e_Å": 1.82, "other_bonds_since_the_reactants": "Ru85–O161 formed"}, {"state": "the leaving gas", "is": "a molecule of C₃H₉N", "lengths_Å": {"H162–C113": 1.09}, "bonded_neighbours_Å": {"C113": "H118 1.09, H162 1.09, H117 1.11, N114 1.45", "N114": "C113 1.45, C116 1.45, C115 1.45", "H162": "C113 1.09"}, "bader_charges_e": {"C113": 0.39, "N114": -1.03, "H162": -0.01}, "homo_lumo_gap_eV": {"r²SCAN+rVV10": 4.94}}, {"state": "the settled product", "bonded_neighbours_Å": {"Ru76": "O161 2.16, 9 Ru at 2.59 to 2.74", "Ru80": "O161 2.16, 9 Ru at 2.59 to 2.74", "Ru96": "9 Ru at 2.53 to 2.72", "O161": "H163 0.97, Ru76 2.16, Ru80 2.16"}, "bader_charges_e": {"Ru76": 0.15, "Ru80": 0.15, "Ru96": -0.08, "O161": -1.12}, "work_function_eV": 2.95, "dipole_e_Å": 1.91}], "vibrations_at_its_top": {"method": "r²SCAN+rVV10, harmonic, with imaginary wavenumbers written as negative", "moving_atoms": "C3H10NO", "zero_point_energy_less_the_reactants_eV": -0.03, "wavenumbers_per_cm": [3733, 3096, 3086, 3039, 3016, 2941, 2927, 2926, 2857, 1507, 1470, 1469, 1458, 1447, 1432, 1420, 1408, 1342, 1252, 1238, 1198, 1120, 1107, 1080, 1021, 991, 842, 684, 568, 542, 510, 468, 438, 368, 350, 333, 281, 272, 227, 195, 149, 127, 119, 85, -1411]}, "positions_Å": {"the saddle": "Ru76 12.16 0.75 12.32; Ru80 14.88 0.77 12.25; Ru85 13.48 3.10 12.36; Ru96 13.48 -1.55 12.36; C113 12.35 0.08 14.61; N114 13.27 -1.08 14.57; C115 14.54 -0.68 15.18; C116 12.71 -2.20 15.34; H117 12.29 0.42 15.66; H118 11.33 -0.27 14.37; H119 14.93 0.20 14.66; H120 15.27 -1.48 15.09; H121 14.38 -0.43 16.24; H122 11.76 -2.51 14.89; H123 12.55 -1.90 16.38; H124 13.39 -3.05 15.29; O161 13.35 2.56 14.45; H162 12.84 1.38 14.32; H163 12.66 3.16 14.78", "the surface after the step": "Ru76 12.17 0.73 12.29; Ru80 14.83 0.74 12.28; Ru85 13.46 3.11 12.35; Ru96 13.49 -1.57 12.30; O161 13.09 2.93 14.32; H163 12.80 3.81 14.61"}}], "rates": {"about": "Rates are by transition-state theory, from each named method's energies on r²SCAN+rVV10's structures, with a value for each temperature. The spread is the range of the methods' logarithms. rev-vdW-DF2 and optB88-vdW are close kin, so their agreement shows little. Gases are ideal, with their translation, rigid rotation, symmetry number and spin. Calculated vibrations are r²SCAN+rVV10's harmonic ones, of the whole molecule and of the surface's light atoms that it engages. A small imaginary one counts as real, and any under 50 cm⁻¹ is raised to that. Every site is taken to cover 0.2 nm², to match the calculated one, to ignore its neighbours and to trap each molecule that strikes it while it's empty. Desorption follows from that by detailed balance. “At once” marks a constant over kT/h, about 10¹³ s⁻¹, where this theory fails and no spread is given. A reaction's rate is how fast an unreacted site is converted for good, if that were its only reaction. A layer's group that leaves as a molecule counts as lost only once it's in the gas. The rate includes the wait for a molecule, so it can't exceed the collisions, and methods that all reach that limit may still differ on the barrier. Tunnelling, other conformers and a weakly bound molecule's free gliding are left out, so the spread isn't the whole error. These are single steps on an ideal face, and not rates of growth.", "celsius": [150, 250, 350, 450], "gas_pressure_Pa": 10, "log10_collisions_with_a_site_per_second": [4.8, 4.7, 4.7, 4.7], "the_whole_molecule": {"vibrations": "calculated", "entropy_of_adsorption_J_per_mol_K_at_250_C_and_1_bar": -121, "desorption": {"log10_prefactor_per_second_at_250_C": 14.9, "arrhenius_activation_energy_eV_at_250_C": {"r²SCAN+rVV10": 0.51, "rev-vdW-DF2": 0.4, "optB88-vdW": 0.45}, "log10_rate_constant_per_second": {"r²SCAN+rVV10": [8.8, 10.0, 10.8, 11.3], "rev-vdW-DF2": [10.0, 11.0, 11.6, 12.0], "optB88-vdW": [9.5, 10.5, 11.2, 11.7], "spread": [1.2, 1.0, 0.8, 0.7]}}, "log10_share_of_sites_taken_if_it_did_not_react": {"r²SCAN+rVV10": [-4.0, -5.2, -6.1, -6.6], "rev-vdW-DF2": [-5.2, -6.2, -6.9, -7.3], "optB88-vdW": [-4.7, -5.8, -6.5, -7.0], "spread": [1.2, 1.0, 0.8, 0.7]}}, "reactions": [{"equation": "C₃H₈N* + H₂O → NMe₃ + OH*", "vibrations": "calculated", "over_its_transition_state_from_the_bound_molecule": {"log10_prefactor_per_second_at_250_C": 11.8, "arrhenius_activation_energy_eV_at_250_C": {"r²SCAN+rVV10": 0.92, "rev-vdW-DF2": 0.89, "optB88-vdW": 0.86}, "log10_rate_constant_per_second": {"r²SCAN+rVV10": [0.9, 2.9, 4.4, 5.4], "rev-vdW-DF2": [1.1, 3.2, 4.5, 5.6], "optB88-vdW": [1.6, 3.5, 4.8, 5.8], "spread": [0.7, 0.6, 0.4, 0.4]}}, "log10_reverse_rate_constant_per_second": {"r²SCAN+rVV10": [4.1, 5.6, 6.6, 7.4], "rev-vdW-DF2": [4.3, 5.8, 6.8, 7.5], "optB88-vdW": [2.9, 4.6, 5.8, 6.7], "spread": [1.4, 1.2, 1.0, 0.8]}, "desorption_of_its_by_product": {"log10_prefactor_per_second_at_250_C": 17.4, "arrhenius_activation_energy_eV_at_250_C": {"r²SCAN+rVV10": 0.87, "rev-vdW-DF2": 0.65, "optB88-vdW": 0.76}, "log10_rate_constant_per_second": {"r²SCAN+rVV10": [7.0, 9.0, 10.4, 11.3], "rev-vdW-DF2": [9.7, 11.2, 12.2, 12.9], "optB88-vdW": [8.4, 10.1, 11.3, 12.1], "spread": [2.7, 2.2, 1.8, 1.6]}}, "log10_chance_that_a_colliding_molecule_reacts_before_it_leaves": {"r²SCAN+rVV10": [-7.9, -7.0, -6.4, -5.9], "rev-vdW-DF2": [-8.9, -7.8, -7.0, -6.4], "optB88-vdW": [-7.9, -7.0, -6.4, -5.9], "spread": [1.0, 0.8, 0.6, 0.5]}, "log10_rate_per_site_per_second": {"r²SCAN+rVV10": [-3.2, -2.3, -1.7, -1.2], "rev-vdW-DF2": [-4.1, -3.1, -2.3, -1.8], "optB88-vdW": [-3.2, -2.3, -1.7, -1.2], "spread": [0.9, 0.8, 0.6, 0.6]}}]}, "notes_on_the_results": {"doubts": ["The layer is crowded, in that its weakest molecule gains 0.8 eV less than a lone one in r²SCAN+rVV10. Any one molecule's loss can relieve that, so a fast loss may only thin the layer.", "The face has rearranged under the bound molecule, in that 1 of its Ru–C and 1 of its Ru–H bonds parted. The binding includes that, and no barrier to it was searched for."]}, "run_times": ["r²SCAN+rVV10 relaxation, with the learned potential PET-MAD choosing the steps, 6 runs (150 to 163 atoms): 169 to 625 s each on 16 vCPUs (AMD EPYC, Intel Xeon).", "r²SCAN+rVV10 single point, with a search for lower electronic states, 9 runs (150 to 163 atoms): 1,739 to 6,408 s each on 16 vCPUs (AMD EPYC, Intel Xeon).", "r²SCAN+rVV10 relaxation of a molecule in the DFT code, with the learned potential PET-MAD choosing the steps, 2 runs (3 to 13 atoms): 14 to 57 s each on 8 vCPUs (AMD EPYC, Intel Xeon).", "r²SCAN+rVV10 single point of a molecule in the DFT code, with a search for lower electronic states, 2 runs (3 to 13 atoms): 15 to 60 s each on 8 vCPUs (AMD EPYC, Intel Xeon).", "search for the step's paths with the learned potential PET-MAD and D3(BJ) (163 atoms): 6,300 s on 32 vCPUs (AMD EPYC).", "r²SCAN+rVV10 search for saddles and their ends in the DFT code, with the learned potential PET-MAD choosing the steps (163 atoms): 11,169 s on 16 vCPUs (Intel Xeon).", "anneals by molecular dynamics, and relaxations with a learned potential, and not DFT (150 atoms): 25 s on one shared H100.", "rev-vdW-DF2 single point, with a search for lower electronic states, 2 runs (150 to 160 atoms): 605 to 1,735 s each on 16 vCPUs (AMD EPYC, Intel Xeon).", "optB88-vdW single point, with a search for lower electronic states, 2 runs (150 to 160 atoms): 748 to 1,319 s each on 16 vCPUs (AMD EPYC, Intel Xeon).", "RPBE single point, with a search for lower electronic states, 2 runs (150 to 160 atoms): 803 to 869 s each on 16 vCPUs (AMD EPYC).", "rev-vdW-DF2 single point of a molecule in the DFT code, with a search for lower electronic states, 2 runs (3 to 13 atoms): 9 to 35 s each on 8 vCPUs (AMD EPYC, Intel Xeon).", "optB88-vdW single point of a molecule in the DFT code, with a search for lower electronic states, 2 runs (3 to 13 atoms): 15 to 16 s each on 8 vCPUs (AMD EPYC).", "RPBE single point of a molecule in the DFT code, with a search for lower electronic states, 2 runs (3 to 13 atoms): 6 to 20 s each on 8 vCPUs (AMD EPYC, Intel Xeon).", "rev-vdW-DF2 single points on 4 structures in the DFT code, with a search for lower electronic states (163 atoms): 9,497 s on 16 vCPUs (Intel Xeon).", "optB88-vdW single points on 4 structures in the DFT code, with a search for lower electronic states (163 atoms): 9,002 s on 16 vCPUs (Intel Xeon).", "RPBE single points on 4 structures in the DFT code, with a search for lower electronic states (163 atoms): 3,209 s on 16 vCPUs (AMD EPYC).", "r²SCAN+rVV10 force constants by finite differences in the DFT code, 9 runs (150 to 163 atoms): 1,479 to 12,277 s each on 16 vCPUs (AMD EPYC, Intel Xeon).", "r²SCAN+rVV10 force constants by finite differences in the DFT code, 2 runs (3 to 13 atoms): 57 to 403 s each on 8 vCPUs (AMD EPYC, Intel Xeon)."]}